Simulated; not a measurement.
{"property": "capture of carriers at a defect's level", "host": "α-quartz SiO₂", "formula": "SiO2", "space_group": "P3_221", "defect": "Pd on a site of Si", "symbol": "Pd_Si", "level": "(-1/-2)", "method": "Every value is calculated by DFT, and not measured, in our plane-wave PAW DFT code. Each is under its method's name: the screened hybrid HSE06; DD-r²SCAN, which is r²SCAN with a share of 1/ε∞ = 0.417 of unscreened exact exchange; the middle-range hybrid HISS; or plain r²SCAN, whose gap is too narrow. The cell has 144 sites, on r²SCAN's lattice, with one mean-value k-point and smooth cutoffs centred on 510 eV (HSE06 and HISS) and 540 eV (DD-r²SCAN and r²SCAN). Each charge's start came from a search of many sites, shapes and spins in r²SCAN and HSE06. HSE06 relaxed those starts. To find two states that a downhill path joins, one charge's structure is then given the other charge and relaxed. Each method relaxed both states at those spins, and followed each along the line through the minima, with closed shells kept unpolarised. Lower electronic states were searched for at both minima's structures, and not at the other points. The points take a looser SCF tolerance than the default, which moved a test's energy by under 0.2 meV. Where the carrier leaves its orbital on the defect, the difference of the two curves is extended as a straight line. Levels have Kumagai and Oba's correction (Phys. Rev. B 89, 195205), and count from that method's own band edges. The ions beyond the cell are added, as a second vibration that a point charge displaces, to the relaxation energies, Huang–Rhys factors, light, barriers and cross-sections. Cross-sections follow Alkauskas, Yan and Van de Walle (Phys. Rev. B 90, 075202), on each method's anharmonic curves. All take HSE06's electron–phonon coupling with the bands within 26 meV of the edge, uncorrected for the cell's charge, and a point charge's Sommerfeld factor at HSE06's harmonic mean mass. That analysis is by our own code. There is no spin–orbit coupling, dispersion term, vibrational entropy or narrowing of the gap by vibrations.", "lab_check": {"result": "This kind missed most of the marks that were set before it was compared with measurements. Only its levels passed. The figures are HSE06's, mostly for Si, Ge and GaN, and no gate oxide or silicon nitride was checked.", "levels": "Passed in HSE06 and DD-r²SCAN, and missed in the other two. 55 of 57 were found, and missed by 0.13 eV on average (10% of the gap), and by up to 0.67. DD-r²SCAN's missed by 0.13, HISS's by 0.18 and r²SCAN's by 0.28. Differences within a host missed by 0.14 eV, which is 90% of their mean size, though those over 0.2 eV had the right sign in 93% of pairs. The only three in oxides (Ga₂O₃ and ZnO) were all about 0.4 eV too shallow (34 to 71% of their depth). HSE06's gaps of GaN and AlN are 8% too narrow, and the other hybrids' 5 to 16% too wide. Oxides' gaps may be further off.", "relaxation_energies": "Missed. 20 were too large by 0.17 eV on average (53% of the measured mean), as an offset and not a factor, and the other hybrids' were larger still. In GaN about 0.07 eV of that comes from how the measured ones are defined. Changes within a host were good to 28%, and those over 0.1 eV had the right sign in 96% of pairs. Ten phonon energies were 37% too low, largely as they leave out the ions beyond the cell.", "light": "Missed. All 16 energies were too low, by 0.45 eV on average (17%; DD-r²SCAN's missed by 12% and HISS's by 11%) and by up to 1.3 in ZnO, though changes over 0.2 eV within a host all had the right sign. Ten widths in GaN were within 11% on average, but their order was unreliable.", "cross_sections": "Missed badly. 30 of 44 got a value. The 16 that release under three times their relaxation energy were off by a median factor of 10, and by up to 10⁵. The other 14 were off by a median factor of about 6,000, and by up to 10¹⁰ or more, nearly all too low, as were all 7 at attractive centres.", "barriers": "Missed. The cross-sections' own had a value for only 11, which missed by 0.02 eV on average, or as much as their size. Of the 16 classical barriers on the curves, 8 were under 0.1 eV, and the rest were 0.12 to 2.3 eV. So a high barrier or a small cross-section here doesn't show that the real capture is slow."}, "known_error": "A random sample, of 69 levels of 25 defects, was repeated in HSE06 in a cell about twice as large, at one k-point. In gaps over 2 eV the levels moved by 0.3% of the gap on average, the relaxation energies by 1.5% of their mean and the barriers by 5% of theirs. In narrower gaps those were 1.3%, 7% and 27%, the last mostly in a few cases. Cross-sections typically moved under twofold, but at worst by over 10⁵ (in Ge). By the later, fuller set of those repeats, about one in nine distances between the minima, and one in seven Huang–Rhys factors, moved by 10% or more. Searching 26 crossings in all coordinates changed their barriers by about 20% of their mean, and lowered 5 by over 0.1 eV. In a small cell, VASP's HSE06 repeated 172 sums of the two relaxation energies to 0.3% of their mean in the wider gaps, and to 0.5% in the narrower. In one more it ended in another electronic state, and was 55% higher. A barrier that rests on an extended curve is rough. Searching 47 defects again, with three times the random moves, found a state that was over 0.1 eV lower at 5 of their 154 stable charges (3%), all in oxides.", "definitions": "Q is the mass-weighted distance along the straight line from the higher charge's minimum (x = 0) to the lower's (x = 1). A charge's relaxation energy is its energy at the other's structure above its own minimum. Its phonon energy is from the cell's curvature along Q about that minimum, and its Huang–Rhys factor counts the phonons in its relaxation. A barrier on the curves is the least classical energy at which the two states meet, with the carrier at its band's edge. Tunnelling or a crossing off the line can make a real activation energy far lower, and a repulsive centre's field adds to it. Marcus's is (released − λ)²/4λ, for the mean relaxation energy λ, where the two are within twofold. A capture is inverted if it releases more than the final charge's relaxation energy. Light's energies are vertical ones, between the level and that band's edge. They're given where they lie in the gap and both charges keep the carrier on the defect, and don't show that it glows. A width is at half height, for a Gaussian. It takes one vibration along the line for all those in the cell, and so is narrower than they would give wherever soft and stiff ones both take part. A cross-section is for direct capture by many phonons alone, into one final structure, and is the coefficient over √(3kT/m), with the density-of-states mass. It leaves out capture through excited or hydrogen-like states, other vibrations, Auger capture and light, so a real one can be far larger. The carrier is taken to be in its band, though many oxides trap holes by themselves. A host's atom between the sites, with an empty site beside it, has sometimes just swung aside by about 1 Å, with its bonds whole. A small v is a vacancy.", "notes_with_values_in_HSE06_unless_they_name_another_method": ["Some of these results are doubtful; see the notes after them."], "band_gap_eV": {"HSE06": 7.82, "DD-r²SCAN": 10.58, "HISS": 8.97, "r²SCAN": 6.61}, "level_above_valence_band_eV": {"HSE06": 4.97, "DD-r²SCAN": 6.57, "HISS": 5.54, "r²SCAN": 4.28}, "distance_between_the_minima_u½Å": {"HSE06": 3.89, "DD-r²SCAN": 4.01, "HISS": 3.92, "r²SCAN": 3.81}, "longest_move_of_an_atom_Å": {"HSE06": 0.37, "DD-r²SCAN": 0.38, "HISS": 0.37, "r²SCAN": 0.37}, "part_of_each_relaxation_energy_from_ions_beyond_the_cell_eV": 0.33, "states": [{"charge": -1, "net_spin_μB": 1, "structure_in_HSE06": "One Pd lies on a 4-fold site of Si, with 4 O at 1.94 to 1.96 Å.", "relaxation_energy_eV": {"HSE06": 1.18, "DD-r²SCAN": 1.26, "HISS": 1.24, "r²SCAN": 1.11}, "phonon_energy_meV": {"HSE06": 19, "DD-r²SCAN": 19, "HISS": 20, "r²SCAN": 19}, "Huang_Rhys_factor": {"HSE06": 46.0, "DD-r²SCAN": 50.0, "HISS": 48.0, "r²SCAN": 43.0}}, {"charge": -2, "net_spin_μB": 0, "structure_in_HSE06": "One Pd lies on a 4-fold site of Si, with 4 O at 2.00 to 2.01 Å. A 2-fold site of O is empty, 1.08 Å from the O and 1.61 Å from the Pd. Those two atoms are 2.00 Å apart.", "relaxation_energy_eV": {"HSE06": 1.2, "DD-r²SCAN": 1.3, "HISS": 1.27, "r²SCAN": 1.14}, "phonon_energy_meV": {"HSE06": 25, "DD-r²SCAN": 26, "HISS": 26, "r²SCAN": 25}, "Huang_Rhys_factor": {"HSE06": 38.0, "DD-r²SCAN": 40.0, "HISS": 39.0, "r²SCAN": 36.0}}], "electron_capture": {"reaction": "Pd_Si(-1) + e⁻ → Pd_Si(-2)", "centre": "repulsive", "energy_released_eV": {"HSE06": 2.85, "DD-r²SCAN": 4.01, "HISS": 3.43, "r²SCAN": 2.33}, "barrier_on_the_curves_eV": {"DD-r²SCAN": "not found, as the level stops moving"}, "Marcus's_barrier_eV": {"HSE06": 0.58, "DD-r²SCAN": 1.46, "HISS": 0.95, "r²SCAN": 0.32}, "emitted_light_eV": {"HSE06": 1.65, "DD-r²SCAN": 2.71, "HISS": 2.16, "r²SCAN": 1.19}, "its_width_at_0_K_eV": {"HSE06": 0.56, "DD-r²SCAN": 0.57, "HISS": 0.57, "r²SCAN": 0.55}, "absorbed_light_that_frees_the_carrier_eV": {"HSE06": 4.03, "DD-r²SCAN": 5.26, "HISS": 4.67, "r²SCAN": 3.45}, "doubts_on_the_cross_section": "The coupling along the line is very weak, as it is where symmetry forbids it, so other vibrations, or a band just past the edge, may carry the capture. A point charge overstates the repulsion of so heavy or weakly screened a carrier.", "direct_multiphonon_cross_section_at_300_K_cm²": {"HSE06": "under 1e-24", "HISS": "under 1e-24", "r²SCAN": 1.2e-23}, "in_HSE06": {"coupling_eV_per_u½Å": 0.0038, "coupling_taken_at": "Pd_Si(-2)", "Sommerfeld_factor_at_300_K": 3.5e-05}}, "hole_capture": {"reaction": "Pd_Si(-2) + h⁺ → Pd_Si(-1)", "centre": "attractive", "energy_released_eV": {"HSE06": 4.97, "DD-r²SCAN": 6.57, "HISS": 5.54, "r²SCAN": 4.28}, "barrier_rests_on_an_extended_curve_in": "HSE06, DD-r²SCAN, HISS and r²SCAN", "barrier_on_the_curves_eV": {"HSE06": "over 2.5", "DD-r²SCAN": "over 2.5", "HISS": "over 2.5", "r²SCAN": "over 2.5"}, "Marcus's_barrier_eV": {"HSE06": "over 2.5", "DD-r²SCAN": "over 2.5", "HISS": "over 2.5", "r²SCAN": 2.19}, "emitted_light_eV": {"HSE06": 3.79, "DD-r²SCAN": 5.32, "HISS": 4.3, "r²SCAN": 3.16}, "its_width_at_0_K_eV": {"HSE06": 0.58, "DD-r²SCAN": 0.59, "HISS": 0.59, "r²SCAN": 0.56}, "absorbed_light_that_frees_the_carrier_eV": {"HSE06": 6.17, "DD-r²SCAN": 7.87, "HISS": 6.81, "r²SCAN": 5.42}, "doubts_on_the_cross_section": "In HSE06 the capture releases over three times its relaxation energy, where one vibration gives far too little, and other routes usually take over. An attractive centre often captures much faster through its hydrogen-like states.", "direct_multiphonon_cross_section_at_300_K_cm²": {"HSE06": "under 1e-24", "DD-r²SCAN": "under 1e-24", "HISS": "under 1e-24", "r²SCAN": "under 1e-24"}, "in_HSE06": {"coupling_eV_per_u½Å": 0.031, "coupling_taken_at": "Pd_Si(-1)", "Sommerfeld_factor_at_300_K": 130.0}}, "agreement_between_methods": {"the_level_lies": {"in the gap's upper half": "HSE06, DD-r²SCAN, HISS and r²SCAN"}, "the_lower_barrier_on_the_curves_is": {"the electron's": "HSE06, HISS and r²SCAN"}, "the_electron's_capture_is": {"inverted": "HSE06, DD-r²SCAN, HISS and r²SCAN"}, "the_hole's_capture_is": {"inverted": "HSE06, DD-r²SCAN, HISS and r²SCAN"}, "range_of_λ_among_the_hybrids_as_percent_of_its_mean": 7}, "atoms_in_HSE06": {"orbital_that_takes_the_carrier": "By Löwdin's projections at x = 0.5 and one k-point, which can make like atoms differ, it has 58% on Pd1 (mostly d), 19% on O1 (mostly p) and 16% on O2 (mostly p), and 0% on the half of the atoms that is furthest from the defect.", "bonds_and_near_distances_that_change_most_Å_from_-1_to_-2": ["O2–Pd1 1.939 → 2.005", "O1–Pd1 1.936 → 2.000", "O4–Pd1 1.956 → 2.008", "O3–Pd1 1.947 → 1.996", "Si2–O1 1.599 → 1.568", "Si1–O2 1.596 → 1.574"], "columns": "atom | place at x = 0, in Å from the defect's middle | move to x = 1, in Å | moments at x = 0 and 1, in μB | Bader charges likewise", "nearest_atoms": ["Pd1 | 0.00 0.00 0.00 | 0.17 -0.13 -0.04 | 0.59 0.00 | 1.33 0.96", "O2 | -0.18 -1.45 -1.28 | -0.17 -0.06 -0.12 | 0.16 0.00 | -1.33 -1.45", "O3 | 0.26 1.35 -1.37 | 0.12 -0.07 -0.06 | 0.00 0.00 | -1.38 -1.45", "O4 | -0.76 -1.03 1.48 | 0.02 -0.11 -0.04 | 0.01 0.00 | -1.40 -1.46", "Si1 | 1.01 -2.40 -1.76 | -0.10 0.01 -0.01 | 0.01 0.00 | 3.33 3.32", "Si2 | 2.56 -0.23 1.83 | -0.08 0.10 0.06 | 0.01 0.00 | 3.33 3.32"]}, "curves_in_HSE06": {"columns": "x | Q in u½Å | the cell's energy in eV above its own minimum, of Pd_Si(-1) | of Pd_Si(-2). Brackets mark a point that the curve leaves out, as one charge's electrons are changing their state there or before it, and a dash one that wasn't obtained.", "points": ["-1.95 | -7.59 | 2.627 | (4.604)", "-1.49 | -5.80 | 1.446 | 3.402", "-0.98 | -3.83 | 0.600 | 2.415", "-0.43 | -1.69 | 0.119 | 1.527", "0.00 | 0.00 | 0.000 | 0.871", "0.25 | 0.97 | 0.045 | 0.533", "0.50 | 1.94 | 0.191 | 0.255", "0.75 | 2.91 | 0.454 | 0.068", "1.00 | 3.89 | 0.847 | 0.000", "1.37 | 5.31 | (1.418) | 0.159", "1.71 | 6.63 | – | 0.608", "2.06 | 8.02 | – | 1.398", "2.45 | 9.51 | – | 2.590"]}, "host_crystal": {"primitive_cell_Å": ["4.9192 0.0000 0.0000", "-2.4596 4.2602 0.0000", "0.0000 0.0000 5.4160"], "supercell_matrix": [[-2, 1, 0], [-2, -3, 0], [2, 1, 2]], "nearest_image_Å": 13, "means_over_directions_in_r²SCAN": {"optical_permittivity": 2.4, "static_permittivity": 4.5, "mean_longitudinal_optical_phonon_meV": 124}, "masses_of_one_band_and_valley_in_HSE06": {"electron": {"density_of_states": 0.49, "harmonic_mean": 0.49}, "hole": {"density_of_states": 4.2, "harmonic_mean": 3.0}}}, "notes_on_the_results": {"notes_with_values_in_HSE06_unless_they_name_another_method": ["This Pd_Si(-1) lies 0.11 eV above the lowest that was found at that charge, and so is metastable. The level between the two charges' lowest states is at 5.07 eV from the valence band's edge.", "In DD-r²SCAN the level stops moving along the line before it reaches the conduction band. An excited state, which an extended curve may follow, or other motions could still take it there, so this doesn't show that electrons are captured slowly.", "A level that involves a strongly relaxed state can depend on the cell. "]}, "run_times": ["HSE06 relaxation and search for lower electronic states in our DFT code, 4 runs (144 atoms): 21 to 41 s each on one H200.", "HSE06 in our DFT code: both charges' relaxations, the points of both curves, and the searches for lower electronic states (144 atoms): 168 s on one H200.", "HSE06 relaxation of the perfect supercell, and band edges in the primitive cell, in our DFT code (144 atoms): 15 s on one H200.", "HSE06 electron–phonon couplings with the band edges in our DFT code (144 atoms): 105 s on one H200.", "DD-r²SCAN in our DFT code: both charges' relaxations, the points of both curves, and the searches for lower electronic states (144 atoms): 264 s on one H200.", "DD-r²SCAN relaxation of the perfect supercell, and band edges in the primitive cell, in our DFT code (144 atoms): 14 s on one H200.", "HISS in our DFT code: both charges' relaxations, the points of both curves, and the searches for lower electronic states (144 atoms): 201 s on one H200.", "HISS relaxation of the perfect supercell, and band edges in the primitive cell, in our DFT code (144 atoms): 24 s on one H200.", "r²SCAN in our DFT code: both charges' relaxations, the points of both curves, and the searches for lower electronic states (144 atoms): 442 s on 32 vCPUs (AMD EPYC).", "r²SCAN relaxation of the perfect supercell, and band edges in the primitive cell, in our DFT code (144 atoms): 10 s on 32 vCPUs (AMD EPYC)."]}